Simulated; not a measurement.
{"formula": "LiVO(AsO4)", "space_group": "Pnma", "property": "refractive index and optical absorption", "method": {"name": "r²SCAN+U by independent particles, moved to HSE06's gap, without excitons, local fields, phonons or spin–orbit coupling", "program": "dft", "known_error": "We have no test on magnets, and in our tests on 54 other crystals with direct gaps over 1.2 eV, it missed the refractive index measured below the gap by 3% on average."}, "notes": ["In a magnet one shift for all transitions is crude, and those within an ion's own shell, which colour many such crystals, are missing.", "The onsets share the error of HSE06's gap. In our tests on seven magnetic oxides of Ti or V, HSE06's gap was 0.9 to 2.2 eV wider than the measured one.", "Coordinates of k are in the reciprocal axes of the conventional cell.", "The remaining notes are on the crystal's structure and ground state.", "r²SCAN+U can choose the wrong magnetic order, or give one to a crystal that really has none.", "A U can give moments to a compound with one d electron that really has none, as it does the metal SrVO₃, and VO₂, whose ions really pair."], "values": {"refractive_index_at_long_wavelengths": 1.89, "electronic_permittivity": 3.56, "refractive_index_at_589_nm": 1.93, "refractive_index_at_589_nm_by_polarisation": {"along a": 2.05, "along b": 1.87, "along c": 1.85}, "birefringence_at_long_wavelengths": 0.176, "birefringence_at_589_nm": 0.193, "abbe_number": 33, "onset_of_direct_absorption_at_1_per_μm_eV": 3.7, "onset_above_band_gap_eV": 0.23, "onset_of_direct_absorption_at_10_per_μm_eV": 5.5, "direct_absorption_at_589_nm_per_μm": 0, "efficiency_of_an_ideal_solar_cell_0.5_μm_thick_by_direct_absorption_percent": 0.5}, "structure": {"cell": {"a": 7.525, "b": 6.472, "c": 7.457}, "sites": [["Li", "4a", 0, 0, 0], ["V", "4c", 0.1723, 0.25, 0.2739], ["As", "4c", 0.3758, 0.25, 0.874], ["O", "4c", 0.0626, 0.25, 0.5055], ["O", "4c", 0.1885, 0.25, 1.0009], ["O", "4c", 0.3828, 0.25, 0.3313], ["O", "8d", 0.1266, 0.5451, 0.2346]], "relaxed_in": "r²SCAN+U (U = 1 eV on V)", "starting_structure": "a measured one from the Crystallography Open Database"}, "ground_state": {"method": "r²SCAN+U", "program": "dft", "energy_above_hull_meV_per_atom": 0, "magnetic_order": "antiferromagnetic"}, "notes_on_the_results": {"notes": ["Every transition is moved up by 1.62 eV, which makes the least direct gap 3.52 eV, as in HSE06. The band gap in HSE06 is 3.47 eV, and without phonons nothing is absorbed between the two.", "The transition across r²SCAN+U's least direct gap, at the zone-boundary point k = (0, 0.5, 0.5), is forbidden or nearly so: its Kane energy 2|p|²/m is under 0.01 eV. The first transition at that point whose mean Kane energy is 1 eV or more lies 2.54 eV higher.", "Some polarisation reaches 1 per μm at 3.65 eV, and each has done so by 4.52 eV. But they don't all reach it at once until 5.00 eV. By axis, it is first reached at 3.85 eV along a, 3.65 eV along b and 4.52 eV along c.", "Up to 11 eV, the mean ε₂, smoothed, has peaks of 4.0 at 7.0 eV and 4.4 at 8.2 eV."]}, "run_times": {"this_property": ["HSE06 single point with band energies (32 atoms, 36 k-points, bands at 6 k-points, spin-polarised): 6.7 min on 16 vCPUs (AMD EPYC).", "r²SCAN+U single point with independent-particle optics, 2 runs (32 atoms, 120 k-points, spin-polarised): 2.0 min (1 k-point for the optics, 64 empty bands) and 24 min (104 empty bands) on 16 vCPUs (AMD EPYC).", "Together these used 8.6 vCPU-hours."]}}